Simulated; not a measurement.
{"formula": "Mo3Si", "space_group": "Pm-3n", "property": "relaxed structure and ground state", "method": {"name": "OFR2", "program": "VASP 6.6.1", "in_general": "The crystal is relaxed with density functional theory in VASP, a plane-wave PAW code, using OFR2, a meta-GGA functional that takes the density's Laplacian in place of the orbitals' kinetic energy, with spin. DFT starts from a learned potential's guess (PET-MAD or PET-OMat) where that lies near the starting structure, and from the starting structure too where the guess goes far. A few collinear magnetic orders are tried wherever a moment survives, and the relaxation keeps the starting symmetry unless such an order lowers it. All this is at 0 K, for perfectly ordered crystals, without zero-point energy, spin–orbit coupling, a Hubbard U or long-range dispersion forces. VASP gives the energies, forces and stresses, and our own optimiser moves the atoms and the cell, with the stress corrected for the finite cutoff. In our tests 14 of 17 magnets with up to four atoms gave a result, for 4 to 38 core-hours each, and most larger ones hadn't after three hours on 16 CPUs. Its stress missed its energy's slope by enough to move the volumes of elemental H, Mn and Fe by 4 to 5%, and its forces on Zr were noisy by up to 0.08 eV/Å. Two elements that it doesn't take here converged in it to energies that seem too low by over 0.1 eV per atom, and a compound could do the same.", "caveats": ["In our tests this functional took one or more elements, which it isn't run on, to energies that seem too low by over 0.1 eV per atom. A compound could do the same."]}, "structure": {"cell": {"a": 4.868}, "sites": [["Mo", "6c", 0.25, 0, 0.5], ["Si", "2a", 0, 0, 0]], "relaxed_in": "OFR2", "starting_structure": "a measured one from the Crystallography Open Database", "before_relaxation": {"space_group": "Pm-3n", "cell": {"a": 4.889}, "sites": [["Mo", "6c", 0.25, 0, 0.5], ["Si", "2a", 0, 0, 0]]}}, "values": {"volume_Å3_per_atom": 14.42, "density_g_per_cm3": 9.09, "formation_energy_eV_per_atom": -0.311, "band_gap_eV": 0.0, "magnetic_order": "none"}, "measured": ["Measured at an unlisted temperature: a = 4.889 Å (Dopovidi Akademii Nauk Ukrains'koi RSR, Seriya A: Fiziko-Tekhnichni ta Matematichni Nauki, page 553, 1970; COD 1539541). The relaxed volume is 1.3% smaller."], "notes_on_the_results": {"notes": ["Relaxed Mo₃Si: space group Pm-3n, 8 atoms in the primitive cell, 14.42 Å³ per atom, 9.09 g/cm³", "Neighbours: Mo has 10 Mo (2 at 2.43 and 8 at 2.98 Å) and 4 Si at 2.72 Å. Si has 12 Mo at 2.72 Å [icosahedron].", "Formation energy: −0.311 eV per atom, from bcc Mo (space group Im-3m) and Si (space group Fd-3m).", "Magnetism: no moments. No lower state came from starting with parallel spins.", "Band gap (OFR2): none, so it is a metal. The density of states at the Fermi level, averaged over about 0.1 eV, is 0.43 per eV per atom."]}, "run_times": {"this_calculation": ["VASP, OFR2 single point, 4 runs (8 atoms): from 1.7 min (256 k-points, light settings) to 3.5 min (256 k-points, spin-polarised, light settings) on 4 vCPUs (AMD EPYC), summing to 11 min.", "The learned potential PET-OMat, finite-difference Hessian to precondition DFT's relaxation (8 atoms): 8 s on 4 vCPUs (AMD EPYC).", "VASP, OFR2 relaxation (8 atoms, 256 k-points, 3 steps): 4.5 min on 4 vCPUs (AMD EPYC).", "VASP, OFR2 single point with band energies (8 atoms, 500 k-points, bands at 72 k-points): 2.3 min on 16 vCPUs (AMD EPYC).", "Together these used 98 vCPU-minutes."]}}